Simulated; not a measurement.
{"formula": "NaAsBr4", "space_group": "C2/c", "property": "band gap", "method": {"name": "HSE06, without phonons or spin–orbit coupling, but for the values that name the coupling", "program": "dft", "known_error": "In our tests on 150 semiconductors to which it gave 1 to 4 eV, HSE06 missed the measured gap by 0.3 eV on average, and was up to about 1 eV too narrow in ionic ones."}, "notes": ["HSE06's band edges were sought on its k-mesh, at points where the ground state's bands lie at or near their edges, and where its own levels pointed to a narrower gap. So a place that symmetry doesn't fix is usually taken from those bands, and is only rough.", "In our tests on 16 gaps under 4 eV, HSE06 with the coupling was 0.2 eV narrower than measured on average, and it can be 1 eV narrower in an ionic crystal.", "Coordinates of k are in the reciprocal axes of the conventional cell."], "values": {"band_gap_eV": 3.5, "gap_type": "indirect", "valence_top_at": "zone-boundary point k = (0, 1, 0)", "conduction_bottom_at": "near k = (0.22, 1, 0.11)", "least_direct_gap_eV": 3.55, "least_direct_gap_at": "near k = (0.19, 1, 0.1)", "band_gap_with_spin_orbit_eV": 3.44}, "structure": {"cell": {"a": 8.19, "b": 15.457, "c": 6.804, "beta": 124.68}, "sites": [["Na", "4e", 0, 0.0786, 0.25], ["As", "4e", 0, 0.5844, 0.25], ["Br", "8f", 0.2017, 0.309, 0.7223], ["Br", "8f", 0.2461, 0.4385, 0.2247]], "relaxed_in": "r²SCAN+rVV10", "starting_structure": "a calculated one from the Alexandria database"}, "ground_state": {"method": "r²SCAN+rVV10", "program": "dft", "energy_above_hull_meV_per_atom": 37, "band_gap_eV": 2.95, "magnetic_order": "none"}, "notes_on_the_results": {"notes": ["The gap with spin–orbit coupling is HSE06's, less the 0.06 eV that the coupling takes from the gap in r²SCAN on this structure."]}, "run_times": {"this_property": ["HSE06 single point with band energies (12 atoms, 36 k-points, bands at 6 k-points): 10 s on 16 vCPUs (AMD EPYC).", "r²SCAN single point, 2 runs (12 atoms): 13 s (36 k-points) and 24 s (120 k-points) on 4 vCPUs (Intel Xeon).", "r²SCAN single point with band energies (12 atoms, 36 k-points, bands at 91 k-points): 8 s on 16 vCPUs (Intel Xeon).", "r²SCAN single point with band energies (12 atoms, 36 k-points, bands at 35 k-points): 24 s on 4 vCPUs (Intel Xeon).", "r²SCAN+SOC single point with band energies (12 atoms, 36 k-points, with a search for the band edges over many further k-points): 6 s on 16 vCPUs (AMD EPYC).", "Together these used 10 vCPU-minutes.", "Of these, the runs added for a study of the band edges with spin–orbit coupling (methods run: r²SCAN, r²SCAN+SOC) used 7.8 vCPU-minutes.", "A calculation may also rest on runs that weren't added for it."]}}